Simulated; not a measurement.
{"formula": "Ti8Zn2C3N3", "space_group": "P-3m1", "property": "plasma frequency and Fermi velocity", "method": {"name": "r²SCAN", "program": "The DFT code and BoltzTraP2 26.3.1", "known_error": "In our tests on 28 metals, its plasma frequencies missed the measured ones by 13% in the median and were mostly too high, most of all in the magnets Fe and FeSn, at 1.7 and 2.6 times the measured."}, "notes": ["BoltzTraP2 interpolated the bands from 864 irreducible k-points. The sums over the Fermi surface are at 300 K, without spin–orbit coupling. The plasma frequency is Drude's, unscreened. All electrons are taken to have one mean free path λ, which isn't calculated. Correlations that make electrons heavier are left out."], "values": {"plasma_frequency_eV": 3.01, "rms_fermi_velocity_1e5_m_per_s": 3.36, "resistivity_times_mean_free_path_1e-16_ohm_m2": 19.0, "lowest_plasma_frequency_eV": 1.44, "highest_plasma_frequency_eV": 3.55, "resistivity_times_mean_free_path_along_best_axis_1e-16_ohm_m2": 13.9, "resistivity_times_mean_free_path_along_worst_axis_1e-16_ohm_m2": 71.2}, "structure": {"cell": {"a": 3.035, "c": 23.234}, "sites": [["Ti", "2c", 0, 0, 0.1564], ["Ti", "2c", 0, 0, 0.3475], ["Ti", "2d", "1/3", "2/3", 0.0521], ["Ti", "2d", "1/3", "2/3", 0.4468], ["Zn", "2d", "1/3", "2/3", 0.253], ["C", "1a", 0, 0, 0], ["C", "2d", "1/3", "2/3", 0.8896], ["N", "1b", 0, 0, 0.5], ["N", "2d", "1/3", "2/3", 0.6052]], "relaxed_in": "r²SCAN", "starting_structure": "a calculated one from the Open Quantum Materials Database"}, "ground_state": {"method": "r²SCAN", "program": "dft", "energy_above_hull_meV_per_atom": 62, "magnetic_order": "none"}, "notes_on_the_results": {"notes": ["The plasma frequency is 3.55 eV in the ab plane and 1.44 along c, with a root mean square of 3.01. On their own k-mesh, these sums have 0.36 states per eV and atom at the Fermi level.", "The resistivity times λ is 13.9 × 10⁻¹⁶ Ω m² in the ab plane and 71.2 along c, with a harmonic mean of 19.0."]}, "run_times": {"this_property": ["r²SCAN single point with band energies, 7 runs (16 atoms, 338 k-points): from 10 s (bands at 54 k-points) to 43 s (bands at 320 k-points) on 16 vCPUs (Intel Xeon), summing to 3.4 min.", "BoltzTraP2, band interpolation and Boltzmann transport, 4 runs (16 atoms, 6 bands): from 3 s (54 irreducible k-points) to 6 s (864 irreducible k-points) on 4 vCPUs (Intel Xeon), summing to 16 s.", "Together these used 56 vCPU-minutes."]}}